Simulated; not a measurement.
{"formula": "La4Ag2InAl", "space_group": "R-3m", "property": "magnetic ground state among collinear orders", "method": {"name": "r²SCAN", "program": "dft", "known_error": "On metals with no moment on V to Ni or in an f shell in our tests, it told rightly whether a magnet has a net moment or is an antiferromagnet in 4 of 7, gave moments to 7 of 18 that have no magnetic order, and made weak magnets' moments several times too large. Its competing phases and elements may have used any of our builds. Put on one zero, their energies agreed within 0.13 meV per atom in nine of ten, but about one magnetic run in fifty ended in another state."}, "notes": ["The moments are spins alone, and a site's is that within a sphere whose radius is about 0.4 of its atom's shortest bond.", "A label such as La1 counts that element's sites, in the structure's order.", "The polarisation is averaged over about 0.1 eV."], "caution": "Some of these results are doubtful; see the notes after them.", "structure": {"cell": {"a": 5.476, "c": 26.84}, "sites": [["La", "6c", 0, 0, 0.1282], ["La", "6c", 0, 0, 0.3781], ["Ag", "6c", 0, 0, 0.2525], ["In", "3a", 0, 0, 0], ["Al", "3b", 0, 0, 0.5]], "relaxed_in": "r²SCAN", "starting_structure": "a calculated one from the Alexandria database"}, "values": {"magnetic_order": "ferromagnetic", "kind_of_order_is_decided_in_this_method": false, "net_moment_μB_per_formula_unit": 0.67, "magnetisation_T": 0.034, "site_moments_μB": {"La1": 0.1, "La2": 0.06}, "spin_polarisation_at_fermi_level_percent": 30, "list_of_orders": [{"order": "parallel spins", "energy_meV_per_magnetic_atom": 0}, {"order": "no moments", "energy_meV_per_magnetic_atom": 2.1}]}, "ground_state": {"method": "r²SCAN", "program": "dft", "energy_above_hull_meV_per_atom": 38}, "notes_on_the_results": {"notes": ["By their coarse meshes of k-points, the list's energies can be several meV off.", "The magnetic order is undecided, since the lowest states are too close to rank with confidence. One of them has no moments, and the values are for another. DFT often gives a metal weak moments that the real one lacks, so this one's may not be real.", "No state is clearly lower than this one, of those found from seven collinear starts. The list's distances and energies, per La, are from rougher runs with fewer k-points, on the structure relaxed from parallel spins. With the full k-points, and relaxed only where that promised a gain, the best other state lies 2.2 meV per La higher. One rougher run, whose opposed spins are slight within the atomic spheres, ended level with parallel spins, and isn't counted among the other states."]}}